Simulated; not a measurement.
{"formula": "Hg3PaSe2F6", "space_group": "C2/m", "property": "magnetic ground state among collinear orders", "method": {"name": "r²SCAN+rVV10", "program": "dft", "known_error": "On insulators without a U in our tests, it told rightly whether a magnet has a net moment or is an antiferromagnet in 124 of 135, missed measured ordered moments by 0.4 μB on average, and gave an order to 9 of 22 that really have none. Its competing phases and elements may have used any of our builds. Put on one zero, their energies agreed within 0.13 meV per atom in nine of ten, but about one magnetic run in fifty ended in another state."}, "notes": ["The moments are spins alone, and a site's is that within a sphere whose radius is about 0.4 of its atom's shortest bond.", "A label such as Hg1 counts that element's sites, in the structure's order.", "The values with spin–orbit coupling rest on a further run, with no atom moved and the spins started along c. All the others leave it out.", "Few compounds of Pa have been made, so a missing competing phase is likelier than usual."], "caution": "Some of these results are doubtful; see the notes after them.", "values": {"magnetic_order": "antiferromagnetic", "kind_of_order_is_decided_in_this_method": true, "net_moment_μB_per_formula_unit": 0.0, "site_moments_μB": {"Hg1": [0.2, -0.2], "Se": [0.14, -0.14]}, "with_spin_orbit": {"sizes_of_spin_moments_μB": {"Hg": {"from": 0.0, "to": 0.2}}}, "without_it_on_the_same_k_points": {"sizes_of_spin_moments_μB": {"Hg": {"from": 0.0, "to": 0.2}}}, "list_of_orders": [{"order": "the ground state's order (spins opposed in all of the Hg1–Hg1 pairs at 4.05 Å, none at 7.79 Å and none at 8.34 Å)", "energy_meV_per_magnetic_atom": -12.7}, {"order": "spins opposed in all of the Hg1–Hg1 pairs at 4.05 Å, all at 7.79 Å and half at 8.34 Å", "energy_meV_per_magnetic_atom": -9.2}, {"order": "spins opposed in none of the Hg1–Hg1 pairs at 4.05 Å, none at 7.79 Å and all at 8.34 Å", "energy_meV_per_magnetic_atom": -7.3}, {"order": "spins opposed in all of the Hg1–Hg1 pairs at 4.05 Å, none at 7.79 Å and all at 8.34 Å", "energy_meV_per_magnetic_atom": -6.5}, {"order": "parallel spins", "energy_meV_per_magnetic_atom": 0}]}, "structure": {"cell": {"a": 14.848, "b": 7.778, "c": 4.046, "beta": 97.69}, "sites": [["Hg", "2a", 0, 0, 0], ["Hg", "4e", 0.25, 0.25, 0], ["Pa", "2d", 0, 0.5, 0.5], ["Se", "4i", 0.1879, 0, 0.281], ["F", "4i", 0.4186, 0, 0.9537], ["F", "8j", 0.0892, 0.2896, 0.5545]], "relaxed_in": "r²SCAN+rVV10", "starting_structure": "a calculated one from the Alexandria database"}, "ground_state": {"method": "r²SCAN+rVV10", "program": "dft", "energy_above_hull_meV_per_atom": 35}, "notes_on_the_results": {"notes": ["By their coarse meshes of k-points, the list's energies can be several meV off.", "Spins are opposed in all of the Hg1–Hg1 pairs at 4.05 Å. The spins form alternating (001) layers, 4.0 Å apart.", "This is the lowest state found from seven collinear starts. The list's distances and energies, per magnetic atom, are from rougher runs with fewer k-points, on the structure relaxed from parallel spins. With the two compared states relaxed and with the full k-points, this state lies 14.1 meV per magnetic atom below parallel spins. The list leaves out further states, from −4.3 up. The atoms that count as magnetic here are 1/3 of the Hg.", "The ground state's band edges weren't searched for again with spin–orbit coupling, so its gap with that may be too wide.", "In r²SCAN+rVV10, a gap as narrow as this crystal's is often half the real one, or less."]}}